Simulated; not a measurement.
{"guest": "N", "face": "θ-CuAl₂(001)", "about": "N in place of Al, from the face inwards. That bears on whether it gathers at the face of a growing film of CuAl2, or is buried in it. The face was cut from the crystal with a = 6.04, c = 4.87 Å, with Al outermost.", "method": "Plane-wave PAW DFT in VASP 6.6.1, with its usual datasets at 450 eV. rev-vdW-DF2 made the structures, from the proposals of the learned potential PET-MAD. RPBE, BEEF-vdW and r²SCAN+rVV10 are single points on those, with all lengths scaled to each one's own lattice. The face is an ideal one, in a small cell with no other defect, and energies are electronic unless they say otherwise. The slab is Al48Cu20, 11.9 Å thick with its lowest 24 atoms held, in a cell of 0.73 nm² by 25.7 Å. Its k-mesh is 3×3 for structures and 4×4 shifted for energies, which are extrapolated from a Gaussian smearing of 0.2 eV, and have a dipole correction. The slab's runs have no spin, and each state was tested for a magnet from one start in rev-vdW-DF2. Against rev-vdW-DF2's, lengths are +1.1% in RPBE, +0.4% in BEEF-vdW, -1.1% in r²SCAN+rVV10. The guest is counted from NH3 less 3/2 H2, in the gas, and the atom that it replaces from solid Al, which needn't be in equilibrium with this compound.", "search": "One Al atom was replaced in each of 3 of its planes. At each site, PET-MAD relaxed 32 starts up to 1.5 Å off the site, and DFT the lowest one or two that stayed within 2.4 Å of it and left the other atoms on theirs. Any structure in which whole planes of the film had slid was set aside, even if lower, since these values are for the unfaulted film. The guest may be lower between the atoms, on top of the face, or where a neighbour has filled the site, none of which is sought here, and nor is any barrier.", "known_errors": ["Our check against measurements, mostly quoted ones, had only lone atoms in pure metals, with no halogen and only two on a lattice site. It added the interstitials' zero-point energies. For the deepest H's energy against the enthalpy of solution in the bulk, in 14 cases (H), rev-vdW-DF2 was off by a mean 0.11 eV (24% of their mean size), and by 21% in the changes between them, which met our mark. The first figure is 42% in RPBE, 52% in BEEF-vdW and 23% in r²SCAN+rVV10. For the face's state against the deepest, beside the enthalpy of segregation, in 15 cases (C, S, Si and H), rev-vdW-DF2 was off by a mean 0.29 eV (23% of their mean size), and by 56% in the changes between them, which missed our mark. The first figure is 25% in RPBE, 25% in BEEF-vdW and 30% in r²SCAN+rVV10. Those on a lattice site were off by 0.70 eV (50%) and 0.75 eV (79%), against measurements that we had marked beforehand as weak.", "In random samples, the differences between a case's states and tops moved by a mean 0.01 eV (1% of their mean size) and at most 0.10 eV, in 174 cases, with two more k-points each way in rev-vdW-DF2. Lone atoms' formation energies then moved by a mean 0.01 eV (1% of their mean size) and at most 0.14 eV, in 171 cases. The Bader charges' grid wasn't tested.", "Our DFT code, a second code with its own datasets, differed on the energies between states and tops by a mean 0.02 eV (1% of their mean size) and at most 0.14 eV, in 122 cases, and in r²SCAN+rVV10 by a mean 0.02 eV (1% of their mean size) and at most 0.15 eV, in 122 cases. It didn't repeat the formation energies.", "On lattice sites, a larger slab moved those differences in rev-vdW-DF2 by a mean 0.11 eV (13% of their mean size) and at most 0.53 eV, in 18 cases, and the formation energies by a mean 0.09 eV (5% of their mean size) and at most 0.59 eV, in 20 cases.", "Between the atoms, a larger slab moved those differences in rev-vdW-DF2 by a mean 0.08 eV (4% of their mean size) and at most 0.37 eV, in 9 cases, and the formation energies by a mean 0.05 eV (4% of their mean size) and at most 0.20 eV, in 9 cases.", "With three times the starts, on the same potential, 1 of 119 states and 1 of 15 tops were new or over 0.05 eV lower."], "sites": [{"site_under_the_outermost_atoms_Å": 0.0, "the_guest_lies": "beside or over the vacancy, rather than in it", "formation_energy_eV": {"rev-vdW-DF2": 0.42, "RPBE": 0.94, "BEEF-vdW": 0.52, "r²SCAN+rVV10": 0.66, "range": "0.52 eV, 82% of their mean size", "signs": "agree"}, "energy_over_that_at_4.7_Å_eV": {"rev-vdW-DF2": -0.42, "RPBE": -0.42, "BEEF-vdW": -0.54, "r²SCAN+rVV10": -0.39, "range": "0.15 eV, 34% of their mean size", "signs": "agree"}, "in_rev-vdW-DF2": {"move_off_the_site_Å": 1.69, "height_over_the_clean_face's_outermost_atoms_Å": -1.43, "nearest_neighbours_Å": {"Al": [1.88, 1.88, 1.89, 1.94]}, "bader_charge_e": -2.37, "largest_move_of_a_film_atom_Å": 0.72, "it_and_its_neighbours_Å": "N 0.00 0.00 -1.43; Al 0.47 1.58 -2.33; Al 0.47 -1.58 -2.33; Al 1.39 0.00 -0.15; Al -1.88 0.00 -1.91"}}, {"site_under_the_outermost_atoms_Å": 2.3, "the_guest_lies": "beside or over the vacancy, rather than in it", "formation_energy_eV": {"rev-vdW-DF2": 0.85, "RPBE": 1.42, "BEEF-vdW": 1.11, "r²SCAN+rVV10": 1.11, "range": "0.57 eV, 51% of their mean size", "signs": "agree"}, "energy_over_that_at_4.7_Å_eV": {"rev-vdW-DF2": 0.01, "RPBE": 0.05, "BEEF-vdW": 0.04, "r²SCAN+rVV10": 0.06, "range": "0.05 eV, of values near zero", "signs": "too near zero to tell"}, "in_rev-vdW-DF2": {"move_off_the_site_Å": 1.75, "height_over_the_clean_face's_outermost_atoms_Å": -3.74, "nearest_neighbours_Å": {"Al": [1.88, 1.88, 1.91, 1.96]}, "bader_charge_e": -2.35, "largest_move_of_a_film_atom_Å": 0.82, "it_and_its_neighbours_Å": "N 0.00 0.00 -3.74; Al 0.39 -1.57 -4.68; Al 0.39 1.57 -4.68; Al 1.34 0.00 -2.37; Al -1.90 0.00 -4.19"}}, {"site_under_the_outermost_atoms_Å": 4.7, "the_guest_lies": "beside or over the vacancy, rather than in it", "formation_energy_eV": {"rev-vdW-DF2": 0.84, "RPBE": 1.37, "BEEF-vdW": 1.07, "r²SCAN+rVV10": 1.05, "range": "0.53 eV, 49% of their mean size", "signs": "agree"}, "in_rev-vdW-DF2": {"move_off_the_site_Å": 1.7, "height_over_the_clean_face's_outermost_atoms_Å": -6.1, "nearest_neighbours_Å": {"Al": [1.89, 1.89, 1.92, 1.96]}, "bader_charge_e": -2.35, "largest_move_of_a_film_atom_Å": 0.81, "it_and_its_neighbours_Å": "N 0.00 0.00 -6.10; Al -0.42 1.55 -7.10; Al -0.42 -1.55 -7.10; Al -1.37 0.00 -4.76; Al 1.90 0.00 -6.57"}}], "doubts": ["Some of these results are doubtful; see the notes after them."], "notes_on_the_results": {"doubts": ["The state at 2.3 Å isn't the lowest that was found. A structure with one of the film's atoms moved by over 1.5 Å lies 0.61 eV lower, in rev-vdW-DF2 on the structures' mesh, and such structures weren't sought for themselves.", "The state at 4.7 Å isn't the lowest that was found. A structure with one of the film's atoms moved by over 1.5 Å lies 0.09 eV lower, in rev-vdW-DF2 on the structures' mesh, and such structures weren't sought for themselves."]}, "run_times": ["a search with the learned potential PET-MAD, 4 runs (68 atoms): 65 to 181 s each on 16 vCPUs (AMD EPYC).", "rev-vdW-DF2 single point on a slab in our DFT code, 4 runs (68 atoms): 35 to 111 s each on 16 vCPUs (AMD EPYC, Intel Xeon).", "r²SCAN+rVV10 single point on a slab in our DFT code, 4 runs (68 atoms): 110 to 229 s each on 16 vCPUs (AMD EPYC, Intel Xeon)."]}